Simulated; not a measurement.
{"formula": "BaRuTeO6", "space_group": "P312", "property": "lattice thermal conductivity", "of": {"temperature_K": 300}, "method": {"name": "the phonons' Boltzmann equation with three-phonon, four-phonon and isotope scattering but none by spins, and wave-like tunnelling between branches, on forces from r²SCAN", "program": "The DFT code, phono3py 4.13 and FourPhonon 1.3, with our own scripts for the force constants", "known_error": "In our test of r²SCAN near 300 K on 44 crystals that are bonded in three dimensions, it lay typically 13% above single crystals' measured values and 50% above polycrystals', and one in ten was off by a factor of 2. None of those was a metal or a magnet, or held hydrogen."}, "notes": ["The crystal is taken as perfectly ordered, and any mixing of its elements on one kind of site, as in a solid solution, would usually lower the conductivity, and greatly if their masses differ widely.", "The conductivity is a mean over directions, for the perfect lattice as it is at 0 K, whether or not that survives to this temperature.", "The force constants were fitted to the forces in 78 randomly displaced supercells, with Born charges found by perturbation theory with PBEsol+U, on the crystal as relaxed in that, with a U of 3.5 eV on Ru.", "The forces are those of the antiferromagnetic state that was calculated, at 0 K. Heat that the spins carry is left out, and so is their scattering of phonons. That scattering would lower the lattice's part, above all where the spins are disordered. In our test at 300 K, MnF₂, MnO and MnTe, and NiO and Fe₂O₃ with a U, came out at 0.7 to 1.4 times their measured conductivities, but Cr₂O₃ at 3.4 times.", "The strongest bonds set the cubic forces' share, which says little of a loosely held atom.", "The carriers' medians are weighted by the heat that each mode carries, and that of the free path needn't be the product of the other two. These medians follow whichever modes still carry the heat, so more scattering can raise them.", "Branches are counted from the lowest at each wavevector.", "The phonons' mesh has 1,089 wavevectors, and a listed mode's share of the heat is that of all its equivalent wavevectors together. The modes nearest Γ also stand for the longer waves that the mesh misses, so their shares, and those of the lowest frequencies, depend on the mesh.", "Tunnelling between branches is in the conductivity, and is left out of the shares of the heat and of the medians.", "The heat capacity and the diffusivity too are the vibrations' alone.", "Wavevectors q are in the reciprocal axes of the conventional cell.", "The values leave out spin–orbit coupling.", "The remaining notes are on the crystal's structure and ground state.", "The magnetic orders were compared without spin–orbit coupling, which is strong on Ru, and can change which is lowest.", "r²SCAN can choose the wrong magnetic order, or give one to a crystal that really has none."], "caution": "The crystal's structure or ground state is in some doubt; see the notes after the results.", "structure": {"cell": {"a": 5.273, "c": 5.759}, "sites": [["Ba", "1a", 0, 0, 0], ["Ru", "1d", "1/3", "2/3", 0.5], ["Te", "1f", "2/3", "1/3", 0.5], ["O", "6l", 0.3905, 0.0066, 0.6917]], "relaxed_in": "r²SCAN", "starting_structure": "a calculated one, made by putting other elements into a structure from the Materials Project or the Crystallography Open Database and relaxing it with the learned potential PET-OMat"}, "values": {"conductivity_W_per_m_K": 5.4, "conductivity_by_axis_W_per_m_K": {"a": 6.4, "b": 6.4, "c": 3.2}, "isotopically_pure_conductivity_W_per_m_K": 5.4, "conductivity_in_100_nm_grains_W_per_m_K": 4.0, "conductivity_by_axis_within_one_100_nm_grain_W_per_m_K": {"a": 4.9, "b": 4.9, "c": 2.2}, "frequency_below_which_heat_is_carried_in_100_nm_grains_cm-1": {"50%": 69, "90%": 231}, "percent_of_heat_by_the_lowest_three_branches_in_100_nm_grains": 63, "lattice_thermal_diffusivity_mm2_per_s": 2.6, "isochoric_heat_capacity_MJ_per_m3_K": 2.05, "heat_carriers": {"median_free_path_nm": 23, "median_speed_km_per_s": 2.5, "median_lifetime_ps": 11, "percent_of_heat_capacity_that_carries_half_the_heat": 2.4}, "frequency_below_which_heat_is_carried_cm-1": {"50%": 62, "90%": 179}, "percent_of_heat_by_frequency_cm-1": {"0 to 50": 36, "50 to 100": 40, "100 to 150": 9, "150 to 200": 7, "200 to 250": 2, "250 to 300": 3, "over 300": 3}, "percent_of_heat_by_branch": {"1": 20, "2": 23, "3": 28, "4": 4, "5": 3, "6": 7, "7 to 27": 16}, "modes_that_carry_the_most_heat": [{"branch": 3, "at": "q = (1/11, 0, 0)", "equivalent_wavevectors": 6, "frequency_cm-1": 40, "speed_km_per_s": 5.9, "lifetime_ps": 41, "percent_of_heat": 7.9}, {"branch": 3, "at": "q = (1/11, 0, 1/9)", "equivalent_wavevectors": 12, "frequency_cm-1": 47, "speed_km_per_s": 5.3, "lifetime_ps": 16, "percent_of_heat": 4.3}, {"branch": 2, "at": "q = (1/11, 0, 1/9)", "equivalent_wavevectors": 12, "frequency_cm-1": 27, "speed_km_per_s": 2.7, "lifetime_ps": 40, "percent_of_heat": 2.9}, {"branch": 3, "at": "q = (0, 0, 1/9)", "equivalent_wavevectors": 2, "frequency_cm-1": 28, "speed_km_per_s": 4.3, "lifetime_ps": 77, "percent_of_heat": 2.9}, {"branch": 3, "at": "q = (1/11, 1/11, 0)", "equivalent_wavevectors": 6, "frequency_cm-1": 66, "speed_km_per_s": 4.7, "lifetime_ps": 18, "percent_of_heat": 1.7}, {"branch": 1, "at": "q = (1/11, 0, 1/9)", "equivalent_wavevectors": 12, "frequency_cm-1": 23, "speed_km_per_s": 3.1, "lifetime_ps": 18, "percent_of_heat": 1.7}, {"branch": 3, "at": "q = (1/11, 0, 2/9)", "equivalent_wavevectors": 12, "frequency_cm-1": 62, "speed_km_per_s": 3.8, "lifetime_ps": 11, "percent_of_heat": 1.2}, {"branch": 2, "at": "q = (1/11, 0, 0)", "equivalent_wavevectors": 6, "frequency_cm-1": 21, "speed_km_per_s": 3.0, "lifetime_ps": 21, "percent_of_heat": 1.1}], "heat_capacity_weighted_anharmonic_linewidth_percent_of_frequency": 1.6, "cubic_forces_at_classical_thermal_displacements_percent_of_harmonic": 15, "four_phonon_percent_of_heat_carrying_phonons_scattering": 6, "tunnelling_percent_of_conductivity": 4}, "ground_state": {"method": "r²SCAN", "program": "dft", "energy_above_hull_meV_per_atom": 0, "magnetic_order": "antiferromagnetic", "kind_of_order_is_decided_in_this_method": false}, "notes_on_the_results": {"notes": ["The conductivity would be 6% higher without four-phonon scattering, and unchanged in the relaxation-time approximation.", "Our own correction for the longest sound waves, which phono3py's mesh samples poorly, gives 9% of the conductivity.", "The grains' walls are taken to scatter every phonon. The conductivity in grains includes 0.21 W/(m K) of tunnelling, which was calculated again with the walls' scattering added to the modes' widths. The values by axis within one grain include tunnelling.", "Tunnelling isn't calculated again for the mean values without four-phonon scattering and with one isotope of each element, but is held at 0.21 W/(m K).", "By the fitted force constants, the lowest optical mode at Γ is 91 cm⁻¹, moving the atoms mostly perpendicular to c, with 70% of its kinetic energy on Ba and 11% on Te; and the lowest mode of the waves that double the cell, at L, is 46 cm⁻¹, moving the atoms mostly perpendicular to c, with 45% of its kinetic energy on Ba, 20% on O, 20% on Te and 15% on Ru. A mode can be low because its atoms are heavy, so these shares needn't show which atom is held most loosely.", "A separate calculation of its harmonic spectrum, by frozen waves, found no imaginary mode at its own wavevectors.", "The remaining notes are on the crystal's structure and ground state.", "The magnetic order is undecided, since the lowest states are too close to rank with confidence.", "The gap depends on the order: in r²SCAN and on the same k-points, another state, with a net moment of 2.0 μB per formula unit, has a gap that is 0.09 eV narrower.", "Without a U, the gap in r²SCAN of a compound with moments on an open d shell can be several times too narrow."]}, "run_times": {"this_property": ["Drawing of randomly displaced supercells: 1 s on 4 vCPUs (AMD EPYC).", "r²SCAN single point, 82 runs (spin-polarised): from 16 s (54 atoms, 2×2×2 k-mesh) to 78 s (90 atoms, 2×2×2 k-mesh) on 16 vCPUs (AMD EPYC), summing to 64 min.", "PBEsol+U single point, 5 runs (18 atoms, spin-polarised): from 9 s (32 k-points, light settings) to 29 s (196 k-points) on 4 vCPUs, summing to 77 s.", "PBEsol+U search for the lowest filling of the orbitals, 2 runs (18 atoms, 12 k-points, spin-polarised, light settings): 7 to 32 s each on 4 vCPUs.", "PBEsol+U relaxation (18 atoms, 48 k-points, spin-polarised, 5 steps): 8 s on 16 vCPUs (AMD EPYC).", "PBEsol+U single point with band energies, 3 runs (18 atoms, 196 k-points, spin-polarised): from 13 s (bands at 26 k-points) to 19 s (bands at 42 k-points) on 16 vCPUs (AMD EPYC), summing to 48 s.", "PBEsol+U DFPT permittivity and Born charges with their ground state (18 atoms, 75 k-points, further k-points of its own for the field's response, spin-polarised): 33 s on 16 vCPUs (AMD EPYC).", "phono3py and FourPhonon, phonon Boltzmann transport with three-phonon scattering and randomly sampled four-phonon processes, after a fit of force constants to given forces (9 atoms, 1,089 three-phonon q-points): 4.9 min on 16 vCPUs (AMD EPYC).", "Together these used 19 vCPU-hours."]}}